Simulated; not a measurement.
{"formula": "Na2S4O6·2H2O", "space_group": "C2", "property": "band gap", "method": {"name": "HSE06, without phonons or spin–orbit coupling, but for the values that name the coupling", "program": "dft"}, "notes": ["Coordinates of k are in the reciprocal axes of the conventional cell."], "values": {"band_gap_eV": 4.94, "gap_type": "direct", "valence_top_at": "zone-boundary point k = (0.5, 0.5, −0.5)", "conduction_bottom_at": "zone-boundary point k = (0.5, 0.5, −0.5)", "least_direct_gap_eV": 4.94, "band_gap_with_spin_orbit_eV": 4.94}, "structure": {"cell": {"a": 14.514, "b": 6.331, "c": 5.42, "beta": 105.7}, "sites": [["Na", "4c", 0.2278, 0, 0.4784], ["H", "4c", 0.086, 0.6464, 0.258], ["H", "4c", 0.0975, 0.6559, 0.5519], ["S", "4c", 0.0234, 0.085, 0.8414], ["S", "4c", 0.1343, 0.3193, 0.9168], ["O", "4c", 0.0892, 0.5271, 0.8836], ["O", "4c", 0.1245, 0.7058, 0.4171], ["O", "4c", 0.1813, 0.2672, 0.7183], ["O", "4c", 0.193, 0.2801, 0.1767]], "relaxed_in": "r²SCAN", "starting_structure": "a calculated one from the Materials Project"}, "ground_state": {"method": "r²SCAN", "program": "dft", "energy_above_hull_meV_per_atom": 40, "band_gap_eV": 3.99, "magnetic_order": "none"}, "notes_on_the_results": {"notes": ["The conduction bands are as low at a point near k = (0.05, 0.47, 0.49), to within 0.01 eV.", "Spin–orbit coupling doesn't change the gap in r²SCAN on this structure, and so is taken not to change HSE06's."], "on_the_method": {"known_error": "In our tests on crystals other than halides to which it gave 4 to 6 eV, HSE06 missed 14 measured band gaps by 0.4 eV on average, nearly always too narrow, and 28 edges of absorption by as much, either way."}}, "run_times": {"this_property": ["HSE06 single point with band energies (18 atoms, 30 k-points, bands at 5 k-points): 32 s on 16 vCPUs (AMD EPYC).", "r²SCAN+SOC single point with band energies (18 atoms, 48 k-points, with a search for the band edges over many further k-points): 40 s on 16 vCPUs (AMD EPYC).", "Together these used 19 vCPU-minutes.", "Of these, the runs added for a study of the band edges with spin–orbit coupling (methods run: r²SCAN+SOC) used 11 vCPU-minutes.", "A calculation may also rest on runs that weren't added for it."]}}